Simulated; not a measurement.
{"formula": "AgV4S8", "space_group": "C2/m", "property": "Bader charges", "method": {"name": "r²SCAN, with Bader's analysis of the density", "program": "our DFT code", "known_error": "In our tests on over 100 crystals, our DFT code's and VASP's mean charges of an element differed by 0.01 e in the median, and by about 0.3 e at most, in perchlorates, where our DFT code's match a calculation with all the electrons."}, "notes": ["A Bader charge is not an oxidation state: in a salt it's usually smaller, and in an alloy it also counts how the atoms share the space.", "Our own script averages the atoms' charges, and gives any maximum of the density on a bond between two like atoms of a non-metal or metalloid to those atoms.", "Electrons between the atoms, as in an electride, count as an atom's unless the density has a maximum there.", "The remaining notes are on the crystal's structure and ground state.", "Without a U, r²SCAN can turn an insulating sulfide or selenide with moments into a metal, as r²SCAN did GaV₄S₈ in our tests, though most such metals had no gap in HSE06 either.", "r²SCAN can give a metal moments that are too large, or that the real one lacks, and can choose the wrong order."], "caution": "The crystal's structure or ground state is in some doubt; see the notes after the results.", "values": {"mean_charges_e": {"Ag": 0.56, "V": 1.56, "S": -0.85}, "mean_basin_volumes_Å3": {"Ag": 18.4, "V": 8.9, "S": 24.1}}, "structure": {"cell": {"a": 11.616, "b": 6.757, "c": 8.26, "beta": 130.46}, "sites": [["Ag", "2a", 0, 0, 0], ["V", "4h", 0, 0.2785, 0.5], ["V", "4i", 0.2637, 0, 0.4885], ["S", "4i", 0.0044, 0, 0.6932], ["S", "4i", 0.4707, 0, 0.2606], ["S", "8j", 0.2327, 0.2563, 0.2804]], "relaxed_in": "r²SCAN", "starting_structure": "a calculated one from the Alexandria database"}, "ground_state": {"method": "r²SCAN", "program": "our DFT code", "energy_above_hull_meV_per_atom": 12, "magnetic_order": "antiferromagnetic", "kind_of_order_is_decided_in_this_method": false}, "notes_on_the_results": {"notes": ["The remaining notes are on the crystal's structure and ground state.", "The magnetic order is undecided, since the lowest states are too close to rank with confidence."]}, "run_times": {"this_property": ["Our DFT code, r²SCAN single point with Bader charges (26 atoms, 180 k-points, spin-polarised): 93 s on 16 vCPUs (Intel Xeon)."]}}